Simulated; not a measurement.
{"formula": "KNdS2", "space_group": "R-3m", "property": "point defect", "of": {"defect": "K on Nd's site"}, "method": {"name": "r²SCAN+rVV10 supercell at one k-point, searched from several starting structures in PBEsol, corrected for its size, and set against HSE06's band edges", "program": "VASP 6.6.1, with our DFT code for the band edges and the permittivity, and pydefect 0.10.1 for the correction", "known_error": "This sort of defect wasn't checked systematically, but donors' levels deeper than 0.1 eV were 0.4 eV from measured ones on average, and anion vacancies' 0.6 eV, and localised holes were up to 0.8 eV too deep; formation energies were 0.5 eV off for Schottky and Frenkel pairs, nearly all in halides, and a like calculation of neutral oxygen vacancies was 0.8 eV off."}, "notes": ["Charges from +2 to −2 were calculated, in a supercell of 48 atoms whose images lie 11.3 Å apart. There, at one mean-value k-point, away from Γ, VASP relaxed 15 defect structures with PBEsol, and then, with r²SCAN+rVV10, the best at each charge that the defect held. A relaxation stops, often at its first step in the second functional, once it is predicted to gain under 4 meV more in the first or 8 meV in the second, and that gain is counted. One that runs out of steps may have up to 50 meV left. The size correction (after Kumagai and Oba) uses a static permittivity of 7.2 to 14.5 by axis.", "The remaining notes are on the crystal's structure and ground state.", "Nd is calculated as trivalent, with its 4f electrons held in the core, so their moment and levels are left out. Its PAW file is pslibrary's, regenerated with an added f projector that was set by agreement with VASP.", "The gap in r²SCAN+rVV10 is usually too narrow, but the 4f levels that are left out, above all Pr's and Tb's, can really lie inside a wide gap, and make the real one narrower still."], "caution": "Some of these results are doubtful; see the notes after them.", "values": {"host_band_gap_eV": 3.13, "stable_charges": [0, -1, -2], "further_charges_may_be_stable": true, "transition_levels": [{"charges": "0/-1", "above_valence_band_eV": null, "below_conduction_band_eV": null}, {"charges": "-1/-2", "above_valence_band_eV": 0.97, "below_conduction_band_eV": 2.16, "kind": "hole localised at the defect"}], "formation_energy_with_fermi_level_at_valence_band_top_eV": {"0": null, "-1": 2.85, "-2": 3.82}, "formation_energy_with_fermi_level_in_mid_gap_eV": 0.7, "growth_for_these_energies": {"favours_the_defect": "most", "chemical_potentials_from_elements_at_0_K_eV": {"K": -1.58, "Nd": -5.71}, "in_equilibrium_with": ["solid K₂S₂ from the Materials Project"]}, "opposite_growth": {"chemical_potentials_from_elements_at_0_K_eV": {"K": 0.0, "Nd": -0.79}, "in_equilibrium_with": ["solid NdS from the Materials Project"], "adds_to_formation_energy_eV": 3.34}, "unpaired_electrons_outside_4f_shells": {"-1": 1, "-2": 0}, "capture_of_a_carrier": {"charge_before": -1, "captures": "electron", "zero_phonon_line_eV": 2.16, "relaxation_energy_eV": 0.58, "mean_phonon_energy_meV": 23, "huang_rhys_factor": 25.3, "classical_barrier_to_nonradiative_capture_eV": 1.07, "emission_peak_if_radiative_eV": 1.58, "emission_width_at_300_K_eV": 0.42}}, "structure": {"cell": {"a": 4.17, "c": 21.857}, "sites": [["K", "3a", 0, 0, 0], ["Nd", "3b", 0, 0, 0.5], ["S", "6c", 0, 0, 0.237]], "relaxed_in": "r²SCAN+rVV10", "starting_structure": "a measured one from the Crystallography Open Database"}, "ground_state": {"method": "r²SCAN+rVV10", "program": "our DFT code", "energy_above_hull_meV_per_atom": 0, "magnetic_order_without_4f_moments": "none"}, "notes_on_the_results": {"notes": ["Aligned by the mean electrostatic potential, HSE06's valence-band top lies 0.37 eV below r²SCAN+rVV10's, and its conduction-band bottom 0.21 eV above r²SCAN+rVV10's, whose gap is 2.55 eV with the supercell's settings. The 4f electrons of Nd are held in the core, so any band edge, level or trapping that they would bring is left out. Unless it is said below, a deep level stays put while those edges move, so its depth changes by that edge's shift.", "The level (0/−1) isn't given: a further hole may well be held like the one before it, but this method can't show how deeply. At the level (−1/−2) the hole is localised on a single S (one with 4 K and 2 Nd neighbours). Its energy is taken from the orbital that it empties, in the distorted cell with that orbital filled, since r²SCAN would spread it out, and moves with the valence-band top from r²SCAN to HSE06. It isn't known whether the defect can turn positive.", "At a charge of −2, it has 6 S at 3.08 Å, where Nd had 6 S at 2.86 Å. At a charge of −1 the defect has the localised hole. 64% of its orbital is on one S, with 8% on another S nearby. The first S's 2 bonds to Nd, of 2.79 Å, lengthen by 0.16 Å, and its 4 bonds to K, of 3.05 to 3.20 Å, lengthen by between 0.03 and 0.09 Å.", "At a charge of 0 it or the atoms near it can rearrange, but the best such structure that was found misses being stable by 0.09 eV where it comes nearest: it has 6 S at 2.84 to 3.11 Å, where Nd had 6 S at 2.86 Å, and lies 0.5 Å off the site, and 2 S atoms have moved 0.9 Å off their sites, and two S have formed a bond of 2.16 Å.", "At a charge of −1 the defect can capture an electron from the conduction-band bottom, which frees 2.16 eV. The atoms then move, by 3.3 amu^½ Å in mass-weighted distance, and give 0.58 eV to phonons, so the emission peaks at 1.58 eV. Of that relaxation, 0.24 eV is the correction for the cell's size, mostly for the ions' polarisation beyond it. The motion and its forces are only those within the cell. By the forces that set off that motion, the phonons' mean energy is 23 meV, and so the Huang–Rhys factor is 25. That makes the band 0.27 eV wide at half its height in the cold, and 0.42 eV at 300 K. The two states' parabolas cross 1.1 eV up, which is the classical barrier to capture without light. Any error in HSE06's gap passes into these energies. Stiff modes rule the phonons' mean energy, so the Huang–Rhys factor is a lower bound. In our tests in GaN, this method's emission peaks were 0.15 to 0.9 eV too low.", "These further numbers aren't settled. By r²SCAN+rVV10's own states, at +2, +1, 0, −1 and −2, without the trapped one, (0/−2) lies 0.48 eV above the valence-band top, and the metastable (0/−1) lies 0.63 eV above the valence-band top. A carrier in a wide orbital is counted from its band edge there, and moves with it from r²SCAN to HSE06. The energy of so spread a hole depends on the cell. At its one k-point, the perfect crystal's highest filled level lies 0.17 eV below the valence-band top.", "These numbers aren't settled, and are only for information. With the Fermi level at the valence-band top, the formation energy came out at 2.76 eV or less at a charge of 0. A bound isn't a run's energy, but that of the next charge with a weakly bound carrier added.", "With the Fermi level less than 1.22 eV below the conduction-band bottom its energy is below zero, so it would form until it had pushed the Fermi level back.", "Only the nearest neighbours are listed, so longer bonds may be left out. HSE06 often makes so wide a gap too narrow, by a few tenths of an eV or, in the widest, by over 2 eV, so levels may lie further from one edge or both than is given, and one just inside the true gap may be missed. The edges' error also passes into the formation energies of charged states, and of those with a shallow or localised carrier.", "The remaining notes are on the crystal's structure and ground state.", "Learned potentials relaxed some other structures of this formula and put them higher, and DFT didn't calculate them, so one may still be lower."]}, "run_times": {"this_property": ["Our DFT code, r²SCAN single point, 2 runs (4 atoms): 9 s (108 k-points) and 13 s (392 k-points) on 4 vCPUs (Intel Xeon).", "Our DFT code, r²SCAN single point with band energies, 3 runs (4 atoms): from 6 s (108 k-points, bands at 8 k-points) to 12 s (196 k-points, bands at 4 k-points) on 4 vCPUs (Intel Xeon), summing to 28 s.", "Our DFT code, HSE06 single point (4 atoms, 108 k-points): 22 s on 16 vCPUs (Intel Xeon).", "Our DFT code, r²SCAN DFPT Γ-point phonons, permittivity and Born charges with their ground state (4 atoms, 108 k-points, 144-point k-mesh for the field's response in a reduced basis, 400-point k-mesh for the sum of the electric susceptibility): 4.4 min on 4 vCPUs (Intel Xeon).", "pydefect, finite-size charge corrections, 19 runs: 2 to 5 s each on 4 vCPUs (Intel Xeon), summing to 53 s.", "Its runs, timed or not, include those on the perfect crystal, and any on an element, but not those behind its hull of competing phases."]}}